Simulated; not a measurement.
{"formula": "HgZn2S3", "space_group": "Fdd2", "property": "point defect", "of": {"defect": "S on Hg's site"}, "method": {"name": "DD-RSH-CAM supercell at one k-point, with the atoms held where r²SCAN left them after a search in PBEsol, and corrected for its size", "program": "VASP 6.6.1, with our DFT code for the band gap and the permittivities, and pydefect 0.10.1 for the correction"}, "notes": ["Charges from +4 to −2 were calculated, in a supercell of 72 atoms whose images lie 11.1 Å apart. There, at one mean-value k-point, away from Γ, VASP relaxed 27 defect structures with PBEsol, and then, with r²SCAN, the best at each charge that the defect held. A relaxation stops, often at its first step in the second functional, once it is predicted to gain under 4 meV more in the first or 8 meV in the second, and that gain is counted. One that runs out of steps may have up to 50 meV left. The size correction (after Kumagai and Oba) uses a static permittivity of 11.5 to 12.2 by axis.", "Only the nearest neighbours are listed, so longer bonds may be left out.", "The remaining notes are on the crystal's structure and ground state.", "The gap in r²SCAN is typically 20 to 30% too narrow, by our tests."], "caution": "Some of these results are doubtful; see the notes after them.", "structure": {"cell": {"a": 7.88, "b": 23.652, "c": 11.056}, "sites": [["Hg", "16b", 0.0033, 0.1707, 0], ["Zn", "8a", 0, 0, 0.4993], ["Zn", "8a", 0, 0, 0.9994], ["Zn", "16b", 0.0003, 0.165, 0.4996], ["S", "16b", 0.0012, 0.2584, 0.1338], ["S", "16b", 0.0161, 0.4207, 0.6224], ["S", "16b", 0.0174, 0.0824, 0.617]], "relaxed_in": "r²SCAN", "starting_structure": "a calculated one from the Alexandria database"}, "values": {"host_band_gap_eV": 2.6, "stable_charges": [2, 1, 0, -2], "transition_levels": [{"charges": "+2/+1", "above_valence_band_eV": 0.27, "below_conduction_band_eV": 2.34}, {"charges": "+1/0", "above_valence_band_eV": 0.92, "below_conduction_band_eV": 1.68}, {"charges": "0/-2", "above_valence_band_eV": 2.1, "below_conduction_band_eV": 0.51}]}, "ground_state": {"method": "r²SCAN", "program": "our DFT code", "energy_above_hull_meV_per_atom": 21, "magnetic_order": "none"}, "notes_on_the_results": {"notes": ["VASP then ran DD-RSH-CAM on five of the defect's structures and on the perfect cell, with the atoms held. Those are the states that were stable in r²SCAN or might become so, and the hybrid hasn't tested any other charge. The valence-band top is the perfect cell's highest level, moved by r²SCAN's step from its k-point to the true top, and the gap of 2.6 eV is DD-RSH-CAM's by our DFT code. These values leave out spin–orbit coupling, which hardly changes the ground state's gap. DD-RSH-CAM's share of exact exchange falls from 100% at short range to 16% at long range, which is the inverse of the crystal's electronic permittivity, and is half way between at 0.4 Å.", "As the Fermi level rises through the gap, the defect's charge goes from +2 to +1, then 0, then −2. (+2/+1) lies 0.27 eV above the valence-band top and 2.34 eV below the conduction-band bottom. (+1/0) lies 0.92 eV above the valence-band top and 1.68 eV below the conduction-band bottom. (0/−2) lies 2.10 eV above the valence-band top and 0.51 eV below the conduction-band bottom. It takes more than one electron at once (negative U), and there the charge −1 lies 0.16 eV higher.", "Counting from the valence-band top, the study from r²SCAN's energies, in HSE06's gap of 2.1 eV, has (+2/+1) at 0.17 eV; (+1/0) at 0.72 eV; (0/−2) at 1.61 eV. That puts (+2/+1) 1.94 eV, (+1/0) 1.38 eV and (0/−2) 0.50 eV below HSE06's conduction-band bottom.", "At a charge of +2, it has 2 S at 2.02 to 2.09 Å, where Hg had 4 S at 2.55 Å (of which 2 S are now 2.77 to 2.84 Å away), and lies 0.4 Å off the site. At a charge of +1, with one unpaired electron and 79% of the atoms' spin on three S, it has 2 S at 2.05 to 2.11 Å, where Hg had 4 S at 2.55 Å (of which 2 S are now 2.96 to 2.99 Å away), and lies 0.6 Å off the site. At a charge of 0, it has 2 S at 2.14 to 2.18 Å, where Hg had 4 S at 2.55 Å (of which 2 S are now 2.78 to 3.34 Å away), and lies 0.8 Å off the site. At a charge of −2, it has 1 S at 2.06 Å and 1 Zn at 2.27 Å, where Hg had 4 S at 2.55 Å (of which 3 S are now 3.02 to 3.80 Å away), and lies 1.8 Å off the site, and one S atom has moved 0.9 Å away from the defect's site.", "At a charge of +2, DD-RSH-CAM leaves a force of 0.7 eV/Å, net of any in the perfect cell, on an atom, so that state might gain up to some tenths of an eV by relaxing.", "That near the valence-band top, and at so high a charge, (+2/+1) may not lie in the gap at all, given the error of the correction for the cell's size."], "on_the_method": {"known_error": "This sort of defect wasn't checked systematically, but donors' levels deeper than 0.1 eV were 0.4 eV from measured ones on average, and anion vacancies' 0.2 eV."}}, "run_times": {"this_property": ["Our DFT code, r²SCAN DFPT permittivity and Born charges with their ground state (24 atoms, 48 k-points, further k-points of its own for the field's response): 3.4 min on 16 vCPUs (AMD EPYC).", "Our DFT code, RPA@r²SCAN dielectric matrix at one q-point with its ground state (24 atoms, 2 k-points, 2,149 empty bands, 100 eV screening cutoff): 3.0 min on 16 vCPUs (AMD EPYC).", "Our DFT code, DD-RSH-CAM single point (24 atoms, 32 k-points): 3.4 min on 32 vCPUs (Intel Xeon).", "Our DFT code, r²SCAN single point (24 atoms, 25 k-points): 24 s on 4 vCPUs (AMD EPYC).", "Our DFT code, HSE06 single point (24 atoms, 32 k-points): 2.3 min on 32 vCPUs (AMD EPYC).", "Our DFT code, r²SCAN single point with band energies (24 atoms, 48 k-points, bands at 4 k-points): 37 s on 4 vCPUs (AMD EPYC).", "Our DFT code, r²SCAN DFPT Γ-point phonons, permittivity and Born charges with their ground state (24 atoms, 48 k-points, further k-points of its own for the field's response): 6.1 min on 16 vCPUs (AMD EPYC).", "pydefect, finite-size charge corrections, 29 runs: 2 to 4 s each on 4 vCPUs, summing to 74 s.", "Its runs, timed or not, include those on the perfect crystal, and the semilocal search for the defect's structures."]}}